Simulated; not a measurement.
{"formula": "PtCu", "space_group": "R-3m", "property": "vacancy", "of": {"defect": "Pt vacancy", "ends_as": "Cu on Pt's site beside a vacancy of Cu", "charge": 0}, "method": {"name": "r²SCAN supercell, relaxed in a fixed cell", "program": "dft", "known_error": "In 25 pure metals the vacancy's energy was 0.3 eV from the measured one on average and up to 1.1 eV off; no alloy or metallic compound was checked, and of magnetic compounds only two oxides, whose O vacancies were 0.3 and 0.9 eV too high."}, "notes": ["It is in a supercell of 48 atoms that repeats every 9.4 Å.", "In the compound the chemical potential of Pt is at most its element's, and wherever it is lower, the vacancy costs less by as much.", "The values leave out spin–orbit coupling."], "caution": "The crystal's structure or ground state is in some doubt; see the notes after the results.", "values": {"formation_energy_with_its_atom_put_in_its_element_eV": 1.33, "the_same_with_no_atom_moved_eV": 1.97, "element_as": "fcc Pt (space group Fm-3m)", "change_of_net_moment_muB": 0.0}, "structure": {"cell": {"a": 2.72, "c": 12.748}, "sites": [["Pt", "3a", 0, 0, 0], ["Cu", "3b", 0, 0, 0.5]], "relaxed_in": "r²SCAN", "starting_structure": "a calculated one from the Materials Project"}, "ground_state": {"method": "r²SCAN", "program": "dft", "energy_above_hull_meV_per_atom": 0, "magnetic_order": "none"}, "notes_on_the_results": {"notes": ["Relaxing moves the nearest atoms: 6 Cu by 0.03 to 2.62 Å inwards; 6 Pt by 0.04 Å inwards. One Cu atom moves into the empty site and leaves its own, so the defect is an antisite beside a vacancy of Cu. The distances that shorten by 0.4 Å or more, to under 3.6 Å, are 2 Cu–Cu from 4.53 to 2.61 Å, 1 Cu–Cu from 5.28 to 2.63 Å, 2 Cu–Pt from 3.79 to 2.68 Å and 2 Cu–Pt from 4.67 to 2.70 Å.", "A learned potential (PET-OMat) gave DFT its first guess, and found no other low minimum by pushing the atoms around this vacancy. The potential also relaxed nearby atoms of other elements into the empty site. Only its lowest result was a further starting structure for DFT, with one Cu moved in from 2.6 Å away. That led to the lowest form. A form with the site still empty could persist behind a barrier, which wasn't calculated. Such a search can miss a still lower form. Also relaxed: the same site from its first guess, 0.45 eV higher (its largest move is Cu's 0.07 Å).", "The remaining notes are on the crystal's structure and ground state.", "Learned potentials relaxed some other structures of this formula and put them higher, and DFT didn't calculate them, so one may still be lower."]}, "run_times": {"this_property": ["The learned potential PET-OMat, relaxations of a supercell with a vacancy (47 atoms, 1 defect position): 20 s on 16 vCPUs (Intel Xeon).", "r²SCAN relaxation in a fixed cell, 3 runs (3×3×3 k-mesh): from 29 s (47 atoms, 3 steps) to 2.7 min (48 atoms, 4 steps) on 16 vCPUs, summing to 4.5 min.", "r²SCAN single point, 5 runs (47 atoms): from 23 s (3×3×3 k-mesh) to 14 min (6×6×6 k-mesh) on 16 vCPUs, summing to 19 min.", "r²SCAN single point, 4 runs: from 4 s (2 atoms, 648 k-points) to 17 min (47 atoms, 3×3×3 k-mesh, spin-polarised) on 4 vCPUs, summing to 29 min.", "Together these used 8.3 vCPU-hours.", "Its runs, timed or not, include those on the perfect crystal, but not any shared ones behind its element's energy.", "Besides those, the learned potential PET-OMat, relaxations with an atom of another element moved into the empty site: 4 min on 16 vCPUs (AMD EPYC), for 64 vacancies at once."]}}